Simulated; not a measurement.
{"formula": "PbFe(BO3)2", "space_group": "R-3", "property": "relaxed structure and formation energy", "method": {"name": "r²SCAN+U (U = 2.5 eV on Fe)", "program": "dft", "known_error": "On oxides and halides with a U in our tests, it missed measured formation enthalpies by 0.03 eV per atom and volumes by 1% on average. Its competing phases and elements may have used any of our builds. Put on one zero, their energies agreed within 0.13 meV per atom in nine of ten, but about one magnetic run in fifty ended in another state."}, "notes": ["A learned potential took the relaxation's first steps, and DFT finished it. No distortion of lower symmetry was looked for, except any that an order of spins or orbitals brings, so the crystal may be unstable against one.", "The values with spin–orbit coupling rest on a further run, with no atom moved and the spins started along c. All the others leave it out. In our tests on four compounds of Pb, formation energies lay 0.12 eV per atom below measured enthalpies on average without the coupling, and 0.03 below with it.", "The hull is built from a list of measured and predicted phases of these elements, in the same method. Most of those were relaxed by a learned potential and then loosely by DFT, which in a few left the potential's cell as it was.", "The energies of the metals with a U, and of O₂, F₂ and Cl₂, each have a shift that is fitted to measured formation enthalpies.", "The formation energy is relative to fcc Pb, Fe's fitted energy, α-rhombohedral B and O₂'s fitted energy.", "Our list of phases has no other structure of this formula, so none was compared.", "r²SCAN+U can choose the wrong magnetic order, or give one to a crystal that really has none."], "caution": "Some of these results are doubtful; see the notes after them.", "values": {"formation_energy_eV_per_atom": -2.037, "energy_above_hull_meV_per_atom": 54, "band_gap_eV": 0.0, "states_at_fermi_level_per_eV_per_atom": 0.06, "unenhanced_sommerfeld_coefficient_mJ_per_K2_per_mol_of_atoms": 0.14, "density_g_per_cm3": 5.88, "volume_Å3_per_atom": 10.75, "magnetic_order": "ferromagnetic", "kind_of_order_is_decided_in_this_method": true, "net_moment_μB_per_formula_unit": 4.02, "formation_energy_with_spin_orbit_eV_per_atom": -2.005, "band_gap_with_spin_orbit_eV": 0.0, "states_at_fermi_level_with_spin_orbit_per_eV_per_atom": 0.06, "dimensions_of_bonding": 3, "is_polar": false, "nearest_neighbours_Å": {"B–O": 1.38, "Fe–O": 2.02, "Pb–O": 2.38}, "neighbours": {"Pb": "6 O at 2.38 Å [PbO₆ octahedron]", "Fe": "6 O at 2.02 Å [FeO₆ octahedron]", "B": "3 O at 1.38 Å", "O": "1 B at 1.38 Å, 1 Fe at 2.02 Å (B–O–Fe 126°) and 1 Pb at 2.38 Å"}, "shortest_distances_of_other_pairs_Å": {"Pb–Fe": 3.84}, "lowest_mixture_of_other_formulas": [{"formula": "PbB4O7", "space_group": "Pmn2_1", "share_of_atoms": 0.6, "formation_energy_eV_per_atom": -2.51, "structure_is_from": "the Materials Project"}, {"formula": "Fe2O3", "space_group": "R-3c", "share_of_atoms": 0.25, "formation_energy_eV_per_atom": -1.703, "structure_is_from": "the Materials Project"}, {"formula": "PbO2", "space_group": "P4_2/mnm", "share_of_atoms": 0.15, "formation_energy_eV_per_atom": -1.063, "structure_is_from": "the Materials Project"}], "energy_above_that_mixture_meV_per_atom": 54}, "structure": {"cell": {"a": 4.867, "c": 15.722}, "sites": [["Pb", "3a", 0, 0, 0], ["Fe", "3b", 0, 0, 0.5], ["B", "6c", 0, 0, 0.2407], ["O", "18f", 0.0321, 0.4072, 0.909]], "relaxed_in": "r²SCAN+U (U = 2.5 eV on Fe)", "before_relaxation": {"source": "a calculated one from the Alexandria database", "space_group": "R-3", "cell": {"a": 4.921, "c": 15.96}, "sites": [["Pb", "3a", 0, 0, 0], ["Fe", "3b", 0, 0, 0.5], ["B", "6c", 0, 0, 0.2403], ["O", "18f", 0.0326, 0.4094, 0.9086]]}}, "notes_on_the_results": {"notes": ["The states at the Fermi level are averaged over about 0.1 eV. Its bands overlap so little that this average may be what gives it most of them, so they and the Sommerfeld coefficient are only rough.", "Through its 6 O, Pb shares corners with 6 Fe and 6 B. Through its 6 O, Fe shares corners with 6 Pb and 6 B. Through its 3 O, B shares corners with 3 Pb and 3 Fe.", "The Fe ions lie on a symmetry axis and, by a rough count from the net moment, may have their d level partly filled, and no run started from a Jahn–Teller distortion that alternates from ion to ion. So r²SCAN+U could have missed a gap that needs such a distortion, or an order of the orbitals or charges.", "Occupations of the d shells' natural orbitals, out of 1 for each spin, with U = 2.5 eV on Fe: Fe, majority 1.00 × 3, 0.98 × 2 and minority 0.25 × 2, 0.08 × 3.", "The electrons with a U may settle in several states, and this is the lowest that a search found in this cell.", "It has no gap, as the valence and conduction bands overlap, by at least 0.06 eV.", "With spin–orbit coupling it has no gap, as the valence and conduction bands, of both spins together, overlap by at least 0.06 eV. Without it there is none, as they overlap by at least 0.06 eV. The two overlaps come from different k-points, so a change in them needn't all be the coupling's.", "The crystal comes out as a metal with its U, which suits insulators: a U favours moments, and an order of charges or orbitals that would open a gap can be missed."]}, "run_times": {"relaxation_and_ground_state": ["The learned potential PET-OMat, first guess at the structure, which DFT may not use (10 atoms): 8 s on 4 vCPUs (AMD EPYC).", "r²SCAN+U single point, 9 runs (10 atoms): from 5 s (98 k-points, spin-polarised) to 16 s (256 k-points, spin-polarised, light settings) on 4 vCPUs, summing to 94 s.", "r²SCAN+U single point, 7 runs (spin-polarised): from 6 s (20 atoms, 100 k-points, light settings) to 1.7 min (20 atoms, 420 k-points) on 16 vCPUs, summing to 3.2 min.", "r²SCAN+U search for the lowest filling of the orbitals, 2 runs (10 atoms, 25 k-points, spin-polarised, light settings): 8 to 9 s each on 4 vCPUs (Intel Xeon).", "r²SCAN+U relaxation, 2 runs (spin-polarised, 6 steps): 14 s (10 atoms, 432 k-points) and 24 s (20 atoms, 90 k-points) on 16 vCPUs (Intel Xeon).", "r²SCAN+U single point with band energies, 6 runs (10 atoms, 800 k-points, spin-polarised): from 14 s (bands at 19 k-points) to 35 s (bands at 729 k-points) on 16 vCPUs, summing to 2.1 min.", "r²SCAN+U single point with density of states (10 atoms, 196 k-points, 1,568-point k-mesh for the density of states, spin-polarised): 9 s on 16 vCPUs (Intel Xeon).", "r²SCAN+U+SOC single point with density of states (10 atoms, 196 k-points, 1,568-point k-mesh for the density of states): 32 s on 16 vCPUs (AMD EPYC).", "r²SCAN+U+SOC single point with band energies (10 atoms, 196 k-points, bands at 16 k-points): 11 s on 16 vCPUs (Intel Xeon).", "Together these used 1.9 vCPU-hours."]}}